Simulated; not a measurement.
{"formula": "SrHfF6", "space_group": "P2_1/c", "property": "band gap", "method": {"name": "HSE06, without phonons or spin–orbit coupling, but for the values that name the coupling", "program": "dft"}, "notes": ["The change that spin–orbit coupling makes to the gap is from HSE06 made self-consistent with it.", "Coordinates of k are in the reciprocal axes of the conventional cell.", "The remaining notes are on the crystal's structure and ground state.", "A real form can lie above another if it is made at high pressure or temperature. DFT can also misrank two forms, as r²SCAN puts rutile above anatase, and hcp Co above bcc."], "structure": {"cell": {"a": 5.983, "b": 6.031, "c": 14.378, "beta": 99.05}, "sites": [["Sr", "4e", 0.1498, 0.0975, 0.1384], ["Hf", "4e", 0.3248, 0.1363, 0.4021], ["F", "4e", 0.1031, 0.6041, 0.911], ["F", "4e", 0.1079, 0.2115, 0.7935], ["F", "4e", 0.1347, 0.1383, 0.9619], ["F", "4e", 0.405, 0.4988, 0.7836], ["F", "4e", 0.4127, 0.1067, 0.5534], ["F", "4e", 0.4281, 0.644, 0.5916]], "relaxed_in": "r²SCAN", "starting_structure": "a measured one from the Crystallography Open Database"}, "values": {"band_gap_eV": 9.48, "gap_type": "indirect, but nearly direct", "valence_top_at": "zone-boundary point k = (0.5, 0, 0)", "conduction_bottom_at": "Γ", "least_direct_gap_eV": 9.5, "least_direct_gap_at": "Γ", "band_gap_with_spin_orbit_eV": 9.48, "least_direct_gap_with_spin_orbit_eV": 9.5}, "ground_state": {"method": "r²SCAN", "program": "dft", "energy_above_hull_meV_per_atom": 15, "band_gap_eV": 8.12, "band_gap_with_spin_orbit_eV": 8.12, "magnetic_order": "none"}, "notes_on_the_results": {"notes": ["The remaining notes are on the crystal's structure and ground state.", "The crystal lies 15 meV per atom above another structure of this formula, one from OQMD in space group Cmme."], "on_the_method": {"known_error": "In our tests on 19 halides to which it gave over 6 eV, HSE06 was 2 eV narrower than the measured gap on average."}}, "run_times": {"this_property": ["HSE06 single point with band energies, 2 runs (32 atoms): 31 s (9 k-points, bands at 1 k-point) and 46 s (18 k-points, bands at 8 k-points) on 16 vCPUs.", "HSE06+SOC single point with band energies (32 atoms, 9 k-points, bands at 1 k-point): 3.0 min on 16 vCPUs (AMD EPYC).", "Together these used 69 vCPU-minutes."]}}